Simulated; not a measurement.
{"formula": "Mn3Ta2O8", "space_group": "I4_1/a", "property": "dielectric response", "method": {"name": "r²SCAN+U (U = 1.7 eV on Mn) finite displacements for the vibrations and the Born charges, by forces and Berry phases, and HSE06 perturbation theory for the electronic permittivity, at 0 K, in its magnetic order", "program": "dft", "known_error": "In our tests of this method on magnetic insulators in which HSE06 gave a value, most of them with a U, the electronic permittivity was typically 5% from the measured one (12 crystals, whose mean errors reached 10%), and the static one typically 7% (15, many measured at room temperature, whose mean errors reached 21%)."}, "notes": ["Perturbation theory here doesn't take r²SCAN with spin, so the electronic permittivity is HSE06's, on the same structure.", "The indices and the reflectance, at normal incidence, hold well below the gap and above the vibrations, and the polarisability is by Clausius and Mossotti's relation. A single permittivity is a mean over directions, and the single index and the reflectance follow from the mean electronic permittivity. The principal indices are listed lowest first, and the birefringence is their spread.", "Tensors have x along a and y in the plane of a and b, and a Born tensor is that of the atom at its site's listed position, with a row for each direction of the field. An element's sites are numbered in the structure's order.", "The listed frequencies are harmonic, at Γ and transverse, with each degenerate set given once. Stability away from Γ wasn't calculated.", "The values leave out spin–orbit coupling.", "The remaining notes are on the crystal's structure and ground state.", "A real form can lie above another if it is made at high pressure or temperature. DFT can also misrank two forms, as r²SCAN puts rutile above anatase, and hcp Co above bcc.", "In our tests on oxides of divalent Mn or Ni, the gap in r²SCAN with a U was mostly too narrow, by up to 1.8 eV.", "r²SCAN+U can choose the wrong magnetic order, or give one to a crystal that really has none."], "caution": "The crystal's structure or ground state is in some doubt; see the notes after the results.", "structure": {"origin_choice": 2, "cell": {"a": 11.274, "c": 9.83}, "sites": [["Mn", "4a", 0, 0.25, 0.125], ["Mn", "4b", 0, 0.25, 0.625], ["Mn", "16f", 0.1156, 0.0443, 0.4065], ["Ta", "16f", 0.0762, 0.0549, 0.8705], ["O", "16f", 0.0374, 0.3968, 0.0194], ["O", "16f", 0.0504, 0.3785, 0.466], ["O", "16f", 0.062, 0.4472, 0.7534], ["O", "16f", 0.1777, 0.4609, 0.2454]], "relaxed_in": "r²SCAN+U (U = 1.7 eV on Mn)", "starting_structure": "a measured one from the Crystallography Open Database"}, "values": {"static_permittivity": 65.5, "electronic_permittivity": 4.44, "ionic_permittivity": 61.1, "refractive_index": 2.11, "principal_refractive_indices": [2.099, 2.099, 2.12], "birefringence": 0.021, "reflectance_below_the_gap": 0.127, "electronic_polarisability_Å3_per_formula_unit": 19.9, "static_permittivity_tensor": [[59.1, 0, 0], [0, 59.1, 0], [0, 0, 78.5]], "electronic_permittivity_tensor": [[4.41, 0, 0], [0, 4.41, 0], [0, 0, 4.49]], "born_charges_e": [{"site": "Mn1", "mean": 2.19, "tensor": [[2.36, -0.16, 0], [0.16, 2.36, 0], [0, 0, 1.86]]}, {"site": "Mn2", "mean": 2.53, "tensor": [[2.23, 0.13, 0], [-0.13, 2.23, 0], [0, 0, 3.13]]}, {"site": "Mn3", "mean": 2.56, "tensor": [[2.55, 0.07, 0.12], [0.15, 2.85, 0.08], [0.04, -0.06, 2.26]]}, {"site": "Ta", "mean": 6.67, "tensor": [[7.13, 0.15, 0.07], [0.13, 5.71, -0.02], [-0.37, -0.19, 7.16]]}, {"site": "O1", "mean": -2.6, "tensor": [[-2.22, -0.2, -0.84], [-0.05, -2.66, -0.08], [-0.89, 0.01, -2.91]]}, {"site": "O2", "mean": -2.45, "tensor": [[-3.23, 0.63, 0.87], [0.44, -1.96, -0.17], [0.67, -0.3, -2.16]]}, {"site": "O3", "mean": -2.43, "tensor": [[-3.11, 0.07, 1.06], [-0.03, -1.69, 0.21], [0.95, 0.14, -2.49]]}, {"site": "O4", "mean": -2.92, "tensor": [[-2.3, 0.83, -0.94], [0.89, -3.36, 1.78], [-1.14, 1.76, -3.1]]}], "infrared_active_frequencies_cm-1": [37, 60, 70, 76, 91, 91, 106, 130, 139, 155, 165, 175, 184, 193, 203, 225, 243, 256, 282, 300, 313, 330, 349, 367, 384, 422, 442, 475, 477, 485, 524, 551, 585, 603, 629, 657, 756, 812], "permittivity_that_each_adds": [19.8, 18.5, 1.25, 0.12, 0.17, 2.37, 0.99, 6.09, 1.46, 1.03, 0.7, 0.09, 0.14, 0.12, 0.23, 0.56, 0.72, 1.05, 0.38, 0.2, 0.48, 0.59, 0.73, 0.08, 0.69, 0.04, 0.42, 0.04, 0.61, 0.14, 0.58, 0.05, 0.01, 0.31, 0.3, 0.08, 0.02, 0.03], "other_optical_frequencies_cm-1": [41, 57, 64, 67, 70, 84, 85, 86, 87, 94, 99, 114, 120, 123, 127, 136, 139, 149, 167, 167, 182, 184, 189, 189, 193, 194, 204, 207, 211, 227, 233, 247, 259, 265, 271, 272, 278, 288, 296, 300, 305, 323, 323, 331, 335, 337, 338, 373, 387, 392, 393, 416, 445, 449, 462, 464, 472, 480, 485, 489, 592, 601, 603, 604, 621, 625, 626, 634, 643, 649, 666, 679, 743, 832, 859, 875], "highest_polar_longitudinal_frequency_cm-1": 828}, "ground_state": {"method": "r²SCAN+U", "program": "dft", "energy_above_hull_meV_per_atom": 24, "magnetic_order": "antiferromagnetic"}, "notes_on_the_results": {"notes": ["Of the 61.1 that the ions add to the mean permittivity, 19.8 comes from the vibration at 37 cm⁻¹ (kinetic energy 63% Mn, 23% Ta and 14% O), 18.5 from that at 60 cm⁻¹ (61% Mn and 38% O) and 6.09 from that at 130 cm⁻¹ (41% Mn, 36% O and 23% Ta). The polar vibrations' mean frequency, weighted by what each adds and taken over inverse squares, is 54 cm⁻¹.", "The lowest optical vibration's kinetic energy is 63% Mn, 23% Ta and 14% O, and the highest one's 98% O.", "The structure's symmetry forbids piezoelectricity.", "For comparison, the crystal was relaxed again and calculated wholly in PBEsol, with a U of 3.9 eV on Mn. Its volume there is the same. Its gap on the k-mesh is then 2.85 eV. That gives a mean electronic permittivity of 5.14 and a static one of 49.8, with the lowest vibration at 41 cm⁻¹. That relaxation, and any run in PBEsol with phonons or Berry phases, count in this record's times, but not in its values.", "The remaining notes are on the crystal's structure and ground state.", "Another structure of this formula, one built by analogy with a form of Zn₂MnTa₂O₈, in space group C2/c, lies 19 meV per atom below the crystal."]}, "run_times": {"this_property": ["r²SCAN+U finite-difference Γ-point phonons with their ground state (52 atoms, 3×3×3 k-mesh, spin-polarised): 93 s on one H100 GPU.", "r²SCAN+U single point with Berry-phase polarisation, 21 runs (52 atoms, 3×3×3 k-mesh, spin-polarised): 1.7 to 10 min each on 4 vCPUs, summing to 79 min.", "r²SCAN+U single point with Berry-phase polarisation, 20 runs (52 atoms, 3×3×3 k-mesh, spin-polarised): 37 s to 2.8 min each on 16 vCPUs, summing to 28 min.", "HSE06 single point (52 atoms, 2×2×2 k-mesh, spin-polarised): 89 s on 16 vCPUs (Intel Xeon).", "HSE06 DFPT permittivity and Born charges with their ground state (52 atoms, 2×2×2 k-mesh, further k-points of its own for the field's response, spin-polarised): 11 min on 32 vCPUs (Intel Xeon).", "PBEsol+U single point (52 atoms, 3×3×3 k-mesh, spin-polarised): 26 s on 16 vCPUs (Intel Xeon).", "PBEsol+U single point (52 atoms, 4×4×4 k-mesh, spin-polarised): 95 s on 4 vCPUs (Intel Xeon).", "PBEsol+U relaxation (52 atoms, 3×3×3 k-mesh, spin-polarised, 7 steps): 6 s on one H100 GPU.", "PBEsol+U single point with band energies, 2 runs (52 atoms, 4×4×4 k-mesh, spin-polarised): 1.7 min (bands at 16 k-points) and 4.2 min (bands at 27 k-points) on 4 vCPUs (Intel Xeon).", "PBEsol+U DFPT Γ-point phonons, permittivity and Born charges with their ground state (52 atoms, 3×3×3 k-mesh, further k-points of its own for the field's response, spin-polarised): 20 s on one H100 GPU.", "Together these used 20 vCPU-hours and 2.0 min of an H100."]}}